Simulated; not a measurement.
{"formula": "Ca2AuZn3Ge4", "space_group": "P-4m2", "property": "relaxed structure and formation energy", "method": {"name": "r²SCAN", "program": "dft", "known_error": "On alloys and other crystals with few anions or none in our tests, it missed measured formation enthalpies by 0.05 eV per atom and volumes by 1.5% on average. Its competing phases and elements may have used any of our builds. Put on one zero, their energies agreed within 0.13 meV per atom in nine of ten, but about one magnetic run in fifty ended in another state."}, "notes": ["A learned potential took the relaxation's first steps, and DFT finished it. No distortion of lower symmetry was looked for, except any that an order of spins or orbitals brings, so the crystal may be unstable against one.", "The values with spin–orbit coupling rest on a further run, with no atom moved. All the others leave it out.", "The hull is built from a list of measured and predicted phases of these elements, in the same method. Most of those were relaxed by a learned potential and then loosely by DFT, which in a few left the potential's cell as it was.", "In our tests the cohesive energies of 22 transition metals missed by 0.4 eV per atom on average, and a compound carries its elements' errors in proportion.", "The states at the Fermi level are averaged over about 0.1 eV.", "A label such as Zn1 counts that element's sites, in the structure's order.", "The formation energy is relative to fcc Ca, fcc Au, hcp Zn and diamond Ge.", "Our list of phases has no other structure of this formula, so none was compared."], "values": {"formation_energy_eV_per_atom": -0.386, "energy_above_hull_meV_per_atom": 57, "cohesive_energy_eV_per_atom": 3.14, "band_gap_eV": 0.0, "states_at_fermi_level_per_eV_per_atom": 0.26, "unenhanced_sommerfeld_coefficient_mJ_per_K2_per_mol_of_atoms": 0.6, "density_g_per_cm3": 6.54, "volume_Å3_per_atom": 19.41, "magnetic_order": "none", "formation_energy_with_spin_orbit_eV_per_atom": -0.391, "band_gap_with_spin_orbit_eV": 0.0, "states_at_fermi_level_with_spin_orbit_per_eV_per_atom": 0.26, "dimensions_of_bonding": 3, "is_polar": false, "nearest_neighbours_Å": {"Zn–Ge": 2.41, "Au–Ge": 2.6, "Ca–Ge": 3.21}, "neighbours": {"Ca": "8 Ge (4 at 3.21 and 4 at 3.48 Å), 6 Zn (4 at 3.27 and 2 at 3.37 Å) and 2 Au at 3.37 Å [1 more Ge at 4.12 Å]", "Au": "4 Ge at 2.60 Å, 4 Zn at 3.01 Å and 4 Ca at 3.37 Å", "Zn1": "4 Ge at 2.60 Å, 4 Au at 3.01 Å and 4 Ca at 3.37 Å", "Zn2": "5 Ge (1 at 2.41 and 4 at 2.58 Å) and 4 Ca at 3.27 Å", "Ge1 and Ge2": "4 Zn at 2.58 Å, 4 Ge at 3.01 Å and 4 Ca at 3.48 Å [distorted cuboctahedron]", "Ge3": "3 Zn (1 at 2.41 and 2 at 2.60 Å), 2 Au at 2.60 Å and 4 Ca at 3.21 Å"}, "lowest_mixture_of_other_formulas": [{"formula": "CaAuZn2Ge", "space_group": "I4mm", "share_of_atoms": 0.5, "formation_energy_eV_per_atom": -0.512, "structure_is_by_analogy": true}, {"formula": "CaZnGe", "space_group": "P6_3/mmc", "share_of_atoms": 0.3, "formation_energy_eV_per_atom": -0.624, "structure_is_from": "the Materials Project"}, {"formula": "Ge", "share_of_atoms": 0.2}], "energy_above_that_mixture_meV_per_atom": 57}, "structure": {"cell": {"a": 4.253, "c": 10.731}, "sites": [["Ca", "2g", 0, 0.5, 0.2438], ["Au", "1a", 0, 0, 0], ["Zn", "1b", 0.5, 0.5, 0], ["Zn", "2g", 0, 0.5, 0.6353], ["Ge", "1c", 0.5, 0.5, 0.5], ["Ge", "1d", 0, 0, 0.5], ["Ge", "2g", 0, 0.5, 0.8602]], "relaxed_in": "r²SCAN", "before_relaxation": {"source": "a calculated one from the Alexandria database", "space_group": "P-4m2", "cell": {"a": 4.306, "c": 10.834}, "sites": [["Ca", "2g", 0, 0.5, 0.2438], ["Au", "1a", 0, 0, 0], ["Zn", "1b", 0.5, 0.5, 0], ["Zn", "2g", 0, 0.5, 0.6357], ["Ge", "1c", 0.5, 0.5, 0.5], ["Ge", "1d", 0, 0, 0.5], ["Ge", "2g", 0, 0.5, 0.8603]]}}, "notes_on_the_results": {"notes": ["No lower state came from starting with parallel spins."]}, "run_times": {"relaxation_and_ground_state": ["The learned potential PET-MAD, first guess at the structure, which DFT may not use (10 atoms): 12 s on 4 vCPUs (AMD EPYC).", "r²SCAN single point, 5 runs (10 atoms): from 14 s (192 k-points, light settings) to 27 s (192 k-points, spin-polarised, light settings) on 4 vCPUs (AMD EPYC), summing to 1.7 min.", "r²SCAN relaxation (10 atoms, 196 k-points, 4 steps): 23 s on 4 vCPUs (AMD EPYC).", "r²SCAN relaxation (10 atoms, 432 k-points, 4 steps): 12 s on 16 vCPUs (AMD EPYC).", "r²SCAN single point with band energies (10 atoms, 256 k-points, bands at 115 k-points): 14 s on 16 vCPUs (AMD EPYC).", "r²SCAN single point with density of states (10 atoms, 147 k-points, 1,176-point k-mesh for the density of states): 16 s on 16 vCPUs (AMD EPYC).", "r²SCAN+SOC single point with density of states (10 atoms, 147 k-points, 1,176-point k-mesh for the density of states): 39 s on 16 vCPUs (AMD EPYC).", "Together these used 31 vCPU-minutes."]}}